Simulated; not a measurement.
{"formula": "Na6CoS4", "space_group": "P6_3mc", "property": "surface energy and band edges", "of": {"face": "(1 0 -1 0)", "termination": "Na, with 2 Na at 0.66 Å beneath it as cut"}, "method": {"name": "r²SCAN on a slab, with HSE06 for the band edges that are marked so", "program": "dft", "known_error": "Magnets with a gap are untested, and on ten faces of other crystals ionisation energies were on average 0.8 eV too low in r²SCAN and 0.4 eV off in HSE06, and up to 1.7 and 1.1 too low."}, "notes": ["The slab was started in the crystal's magnetic order, and no other was tried at the face.", "The moments are sizes, for each element's outermost atoms, however deep those lie. Each is within a sphere whose radius is about 0.4 of its atom's shortest bond, so a change in that bond at the face changes the value by that alone.", "The cut breaks 16.5 Na–S (2.74 to 3.39 Å) bonds per nm², for the two new faces together.", "The slab's atoms weren't shaken in DFT, so any distortion that orders the orbitals at the face may have been missed. In our tests with a U on six faces whose ions have a choice of orbitals, shaking lowered two surface energies, by 12 and 23%.", "The slab is bare and stoichiometric. A learned potential (PET-OMat) chose its cut and starting positions, from which r²SCAN relaxed it, with its middle held. A reconstruction may have been missed.", "The remaining notes are on the crystal's structure and ground state.", "r²SCAN can choose the wrong magnetic order, or give one to a crystal that really has none."], "caution": "The crystal's structure or ground state is in some doubt; see the notes after the results.", "structure": {"cell": {"a": 8.859, "c": 6.85}, "sites": [["Na", "6c", 0.1472, 0.8528, 0], ["Na", "6c", 0.4696, 0.5304, 0.3273], ["Co", "2b", "1/3", "2/3", 0.7115], ["S", "2b", "1/3", "2/3", 0.0507], ["S", "6c", 0.1893, 0.8107, 0.6044]], "relaxed_in": "r²SCAN", "starting_structure": "a measured one from the Crystallography Open Database", "slab": {"atoms": 88, "thickness_A": 30.7, "surface_cell": {"a": 6.85, "b": 8.86, "gamma": 90.0}}}, "values": {"surface_energy_J_per_m2": 0.38, "ionisation_energy_eV": 3.09, "electron_affinity_eV": 1.37, "ionisation_energy_hse06_eV": 4.06, "electron_affinity_hse06_eV": 0.8, "gap_at_face_eV": 1.71, "tensile_surface_stress_averaged_over_directions_N_per_m": -0.2, "outer_atoms_move_out_from_slab_middle_A": {"Na": -0.24}, "moment_within_spheres_of_topmost_atoms_μB": {"Co": 2.36}, "their_moment_within_spheres_in_the_crystal_μB": {"Co": 2.35}}, "ground_state": {"method": "r²SCAN", "program": "dft", "energy_above_hull_meV_per_atom": 0, "magnetic_order": "antiferromagnetic"}, "notes_on_the_results": {"notes": ["The remaining notes are on the crystal's structure and ground state.", "Without a U, the gap in r²SCAN of a compound with moments on an open d shell can be several times too narrow."]}, "run_times": {"this_property": ["The learned potential PET-OMat, first guess at the structure, which DFT may not use (44 atoms): 10 s on 4 vCPUs (Intel Xeon).", "The learned potential PET-OMat, screening and relaxations of candidate slabs, 4 runs: from 85 s (at most 96 atoms, 1 face) to 7.8 min (at most 200 atoms, 5 faces) on 16 vCPUs, summing to 16 min.", "r²SCAN relaxation in a fixed cell, 6 runs (spin-polarised, cell with vacuum): from 48 s (44 atoms, 6 k-points, 4 steps) to 33 min (132 atoms, 6 k-points, 5 steps) on 16 vCPUs, summing to 43 min.", "r²SCAN single point, 17 runs (spin-polarised): from 18 s (44 atoms, 18 k-points) to 25 min (132 atoms, 6 k-points, cell with vacuum) on 16 vCPUs, summing to 92 min.", "r²SCAN single point (132 atoms, 28 k-points, spin-polarised, cell with vacuum): 33 min on 32 vCPUs (Intel Xeon).", "r²SCAN single point with band energies, 4 runs (spin-polarised): from 19 s (44 atoms, 8 k-points, bands at 1 k-point) to 19 min (132 atoms, 8 k-points, bands at 17 k-points, cell with vacuum) on 16 vCPUs, summing to 29 min.", "HSE06 single point with band energies (44 atoms, 8 k-points, bands at 1 k-point, spin-polarised): 76 s on 32 vCPUs (Intel Xeon).", "HSE06 single point, 2 runs (spin-polarised, cell with vacuum): 2.6 min (44 atoms, 4 k-points) and 3.5 min (88 atoms, 2 k-points) on 16 vCPUs (AMD EPYC).", "HSE06 single point (88 atoms, 4 k-points, spin-polarised, cell with vacuum): 13 min on 32 vCPUs (Intel Xeon).", "Together these used 75 vCPU-hours.", "These runs were for 4 cuts of its faces together."]}}